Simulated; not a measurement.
{"formula": "LaIr3", "space_group": "R-3m", "property": "relaxed structure and ground state", "method": {"name": "optB86b-vdW", "program": "VASP 6.6.1", "in_general": "The crystal is relaxed with density functional theory in VASP, a plane-wave PAW code, using optB86b-vdW, a nonlocal van der Waals functional, with spin. DFT starts from a learned potential's guess (PET-MAD or PET-OMat) where that lies near the starting structure, and from the starting structure too where the guess goes far. A few collinear magnetic orders are tried wherever a moment survives, and the relaxation keeps the starting symmetry unless such an order lowers it. All this is at 0 K, for perfectly ordered crystals, without zero-point energy, spin–orbit coupling or a Hubbard U. VASP gives the energies, forces and stresses, and our own optimiser moves the atoms and the cell, with the stress corrected for the finite cutoff."}, "structure": {"cell": {"a": 5.378, "c": 26.551}, "sites": [["La", "3a", 0, 0, 0], ["La", "6c", 0, 0, 0.1398], ["Ir", "3b", 0, 0, 0.5], ["Ir", "6c", 0, 0, 0.3318], ["Ir", "18h", 0.1648, 0.8352, 0.4137]], "relaxed_in": "optB86b-vdW", "starting_structure": "a calculated one from the Materials Project", "before_relaxation": {"space_group": "R-3m", "cell": {"a": 5.393, "c": 26.583}, "sites": [["La", "3a", 0, 0, 0], ["La", "6c", 0, 0, 0.1396], ["Ir", "3b", 0, 0, 0.5], ["Ir", "6c", 0, 0, 0.3313], ["Ir", "18h", 0.1641, 0.8359, 0.4134]]}}, "values": {"volume_Å3_per_atom": 18.47, "density_g_per_cm3": 16.08, "formation_energy_eV_per_atom": -0.528, "band_gap_eV": 0.0, "magnetic_order": "none"}, "notes_on_the_results": {"notes": ["Relaxed LaIr₃: space group R-3m, 12 atoms in the primitive cell, 18.47 Å³ per atom, 16.08 g/cm³", "Neighbours: La1 has 18 Ir (6 at 3.11 and 12 at 3.43 Å) and 2 La at 3.71 Å. La2 has 12 Ir (6 at 3.12, 3 at 3.19 and 3 at 3.39 Å) and 4 La (3 at 3.42 and 1 at 3.71 Å). Ir1 has 6 Ir at 2.76 Å and 6 La at 3.19 Å [icosahedron]. Ir2 has 9 Ir (3 at 2.62, 3 at 2.66 and 3 at 3.11 Å) and 3 La at 3.11 Å. Ir3 has 7 Ir at 2.62 to 2.76 Å and 5 La (2 at 3.12, 1 at 3.39 and 2 at 3.43 Å) [icosahedron].", "Formation energy: −0.528 eV per atom, from double hcp La (space group P6_3/mmc) and fcc Ir (space group Fm-3m).", "Magnetism: no moments. No lower state came from starting with parallel or opposed spins.", "Band gap (optB86b-vdW): none, so it is a metal. The density of states at the Fermi level, averaged over about 0.1 eV, is 0.95 per eV per atom."]}, "run_times": {"this_calculation": ["VASP, optB86b-vdW single point, 13 runs (12 atoms): from 67 s (25 k-points, spin-polarised, light settings) to 4.5 min (242 k-points) on 16 vCPUs, summing to 43 min.", "The learned potential PET-OMat, finite-difference Hessian to precondition DFT's relaxation, 2 runs (12 atoms): 11 to 12 s each on 4 vCPUs (Intel Xeon).", "VASP, optB86b-vdW relaxation, 2 runs (12 atoms): 5.9 min (108 k-points, 4 steps) and 12 min (242 k-points, 3 steps) on 16 vCPUs (Intel Xeon).", "VASP, optB86b-vdW single point with band energies (12 atoms, 242 k-points, bands at 68 k-points): 7.2 min on 16 vCPUs (Intel Xeon).", "Together these used 18 vCPU-hours."]}}